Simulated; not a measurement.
{"formula": "BeS", "space_group": "P4_2/mnm", "property": "band gap", "method": {"name": "HSE06, without phonons or spin–orbit coupling, but for the values that name the coupling", "program": "dft", "known_error": "In our tests on crystals other than halides to which it gave 4 to 6 eV, HSE06 missed 14 measured band gaps by 0.4 eV on average, nearly always too narrow, and 28 edges of absorption by as much, either way."}, "notes": ["HSE06's band edges were sought on its k-mesh, at points where the ground state's bands lie at or near their edges, and where its own levels pointed to a narrower gap. So a place that symmetry doesn't fix is usually taken from those bands, and is only rough.", "Coordinates of k are in the reciprocal axes of the conventional cell."], "structure": {"cell": {"a": 5.907, "c": 3.46}, "sites": [["Be", "4f", 0.1689, 0.1689, 0], ["S", "4g", 0.1913, 0.8087, 0]], "relaxed_in": "r²SCAN", "starting_structure": "a calculated one from the Alexandria database"}, "values": {"band_gap_eV": 4.29, "gap_type": "indirect", "valence_top_at": "near k = (0.09, 0.07, 0)", "conduction_bottom_at": "near k = (0, 0, 0.3)", "least_direct_gap_eV": 4.94, "least_direct_gap_at": "near k = (0, 0, 0.21)", "band_gap_with_spin_orbit_eV": 4.29}, "measured": ["Measured on BeS (F-43m): band gap 5.5 eV."], "ground_state": {"method": "r²SCAN", "program": "dft", "energy_above_hull_meV_per_atom": 59, "band_gap_eV": 3.73, "magnetic_order": "none"}, "notes_on_the_results": {"notes": ["Spin–orbit coupling doesn't change the gap in r²SCAN on this structure, and so is taken not to change HSE06's.", "The remaining notes are on the crystal's structure and ground state.", "The crystal lies 59 meV per atom above another structure of this formula, a measured one (COD 9008836) in space group F-43m."]}, "run_times": {"this_property": ["HSE06 single point with band energies (8 atoms, 54 k-points, bands at 4 k-points): 7 s on 16 vCPUs (AMD EPYC).", "r²SCAN+SOC single point with band energies (8 atoms, 72 k-points, with a search for the band edges over many further k-points): 5 s on 16 vCPUs (AMD EPYC).", "Together these used 3.2 vCPU-minutes.", "Of these, the runs added for a study of the band edges with spin–orbit coupling (methods run: r²SCAN+SOC) used 80 vCPU-seconds.", "A calculation may also rest on runs that weren't added for it."]}}